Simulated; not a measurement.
{"formula": "MgPd5Al6", "space_group": "Cmmm", "property": "plasma frequency and Fermi velocity", "method": {"name": "r²SCAN", "program": "The DFT code and BoltzTraP2 26.3.1", "known_error": "In our tests on 28 metals, its plasma frequencies missed the measured ones by 13% in the median and were mostly too high, most of all in the magnets Fe and FeSn, at 1.7 and 2.6 times the measured."}, "notes": ["BoltzTraP2 interpolated the bands from 1296 irreducible k-points. The sums over the Fermi surface are at 300 K, without spin–orbit coupling. The plasma frequency is Drude's, unscreened. All electrons are taken to have one mean free path λ, which isn't calculated. Correlations that make electrons heavier are left out."], "values": {"plasma_frequency_eV": 6.22, "rms_fermi_velocity_1e5_m_per_s": 9.43, "resistivity_times_mean_free_path_1e-16_ohm_m2": 12.5, "lowest_plasma_frequency_eV": 5.84, "highest_plasma_frequency_eV": 6.85, "resistivity_times_mean_free_path_along_best_axis_1e-16_ohm_m2": 10.6, "resistivity_times_mean_free_path_along_worst_axis_1e-16_ohm_m2": 14.0}, "structure": {"cell": {"a": 4.328, "b": 13.048, "c": 6.23}, "sites": [["Mg", "2a", 0, 0, 0], ["Pd", "2d", 0, 0, 0.5], ["Pd", "4i", 0, 0.3434, 0], ["Pd", "4j", 0, 0.3327, 0.5], ["Al", "4l", 0, 0.5, 0.2701], ["Al", "8n", 0, 0.1732, 0.2541]], "relaxed_in": "r²SCAN", "starting_structure": "a calculated one from the Alexandria database"}, "ground_state": {"method": "r²SCAN", "program": "dft", "energy_above_hull_meV_per_atom": 78, "magnetic_order": "none"}, "notes_on_the_results": {"notes": ["The plasma frequency is 6.85 eV along a, 5.91 along c and 5.84 along b, with a root mean square of 6.22. On their own k-mesh, these sums have 0.24 states per eV and atom at the Fermi level.", "The resistivity times λ is 10.6 × 10⁻¹⁶ Ω m² along a, 13.4 along c and 14.0 along b, with a harmonic mean of 12.5.", "The remaining notes are on the crystal's structure and ground state.", "The crystal's relaxation began in space group P2/m with 12 atoms in the primitive cell, and ended within 0.03 Å of the higher symmetry of space group Cmmm."]}, "run_times": {"this_property": ["r²SCAN single point with band energies, 8 runs (12 atoms, 270 k-points): from 8 s (bands at 216 k-points) to 14 s (bands at 88 k-points) on 16 vCPUs, summing to 87 s.", "BoltzTraP2, band interpolation and Boltzmann transport, 4 runs (12 atoms, 6 bands): from 15 s (88 irreducible k-points) to 48 s (1,296 irreducible k-points) on 4 vCPUs (Intel Xeon), summing to 1.9 min.", "Together these used 31 vCPU-minutes."]}}